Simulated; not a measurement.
{"formula": "CrOBr", "space_group": "Pmmn", "property": "Bader charges", "method": {"name": "r²SCAN+U+rVV10 (U = 1 eV on Cr), with Bader's analysis of the density", "program": "our DFT code", "known_error": "In our tests on over 100 crystals, our DFT code's and VASP's mean charges of an element differed by 0.01 e in the median, and by about 0.3 e at most, in perchlorates, where our DFT code's match a calculation with all the electrons."}, "notes": ["A Bader charge is not an oxidation state: in a salt it's usually smaller, and in an alloy it also counts how the atoms share the space.", "Our own script averages the atoms' charges, and gives any maximum of the density on a bond between two like atoms of a non-metal or metalloid to those atoms.", "The remaining notes are on the crystal's structure and ground state.", "In our tests on oxides, the gap in r²SCAN with a U missed measured ones by 0.5 eV on average, and was about as often too wide as too narrow.", "r²SCAN+U+rVV10 can choose the wrong magnetic order, or give one to a crystal that really has none."], "caution": "The crystal's structure or ground state is in some doubt; see the notes after the results.", "values": {"mean_charges_e": {"Cr": 1.74, "O": -1.24, "Br": -0.51}, "mean_basin_volumes_Å3": {"Cr": 8.6, "O": 11.9, "Br": 31.7}}, "structure": {"origin_choice": 2, "cell": {"a": 3.29, "b": 3.858, "c": 8.224}, "sites": [["Cr", "2a", 0.25, 0.25, 0.1003], ["O", "2b", 0.25, 0.75, 0.0486], ["Br", "2b", 0.25, 0.75, 0.6755]], "relaxed_in": "r²SCAN+U+rVV10 (U = 1 eV on Cr)", "starting_structure": "a measured one from the Crystallography Open Database"}, "ground_state": {"method": "r²SCAN+U+rVV10", "program": "our DFT code", "energy_above_hull_meV_per_atom": 59, "magnetic_order": "ferromagnetic", "kind_of_order_is_decided_in_this_method": false}, "notes_on_the_results": {"notes": ["The remaining notes are on the crystal's structure and ground state.", "The magnetic order is undecided, since the lowest states are too close to rank with confidence.", "The gap depends on the order: in r²SCAN+U+rVV10 and on the same k-points, another state, with opposed spins and no net moment, has a gap that is 0.16 eV wider."]}, "run_times": {"this_property": ["Our DFT code, r²SCAN+U+rVV10 single point with Bader charges (6 atoms, 448 k-points, spin-polarised): 33 s on 4 vCPUs (AMD EPYC)."]}}